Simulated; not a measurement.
{"formula": "Ag2MnPdCl6", "space_group": "R3", "property": "band gap", "method": {"name": "HSE06, without phonons or spin–orbit coupling", "program": "dft", "known_error": "In our tests on 44 magnetic insulators of 3d metals, HSE06 missed the measured gap, mostly an edge of absorption, by 0.7 eV on average, and was usually too wide."}, "notes": ["The least direct gap is taken within one spin.", "HSE06's band edges were sought on its k-mesh, at points where the ground state's bands lie at or near their edges, and where its own levels pointed to a narrower gap. So a place that symmetry doesn't fix is usually taken from those bands, and is only rough.", "Coordinates of k are in the reciprocal axes of the conventional cell.", "The remaining notes are on the crystal's structure and ground state.", "r²SCAN+U can choose the wrong magnetic order, or give one to a crystal that really has none."], "values": {"band_gap_eV": 2.15, "gap_type": "between opposite spins", "valence_top_at": "near k = (0, 0, 1.2)", "conduction_bottom_at": "zone-boundary point k = (0, 0.5, 1)", "least_direct_gap_eV": 2.34, "least_direct_gap_at": "near k = (0.38, −0.25, 1)", "sizes_of_the_largest_moments_within_atomic_spheres_μB": {"Mn": 4.43, "Pd": 1.27}}, "structure": {"cell": {"a": 6.647, "c": 17.244}, "sites": [["Ag", "3a", 0, 0, 0], ["Ag", "3a", 0, 0, 0.5001], ["Mn", "3a", 0, 0, 0.7162], ["Pd", "3a", 0, 0, 0.2155], ["Cl", "9b", -0.0048, 0.6192, 0.462], ["Cl", "9b", 0.0488, 0.3401, 0.2956]], "relaxed_in": "r²SCAN+U (U = 1.7 eV on Mn)", "starting_structure": "a calculated one from the Alexandria database"}, "ground_state": {"method": "r²SCAN+U", "program": "dft", "energy_above_hull_meV_per_atom": 43, "band_gap_eV": 1.06, "magnetic_order": "ferrimagnetic"}, "notes_on_the_results": {"notes": ["The valence top is in the minority spin, and the conduction bottom in the other."]}, "run_times": {"this_property": ["HSE06 single point with band energies (10 atoms, 50 k-points, bands at 5 k-points, spin-polarised): 37 s on 16 vCPUs (AMD EPYC)."]}}